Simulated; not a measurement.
{"formula": "Tl2PtBrCl3", "space_group": "Amm2", "property": "effective masses", "method": {"name": "r²SCAN+rVV10 without spin–orbit coupling or phonons, as the bare bands' conductivity masses, averaged over each edge's carriers at 300 K", "program": "The DFT code and BoltzTraP2 26.3.1", "known_error": "In our tests against HSE06 with spin–orbit coupling, r²SCAN's mean masses were 8% off for the electrons of 12 semiconductors and 13% off for the holes of nine, which were mostly too light."}, "notes": ["A carrier's mass is the harmonic mean over directions.", "The distance to the next band is the least at one k-point, among the states within 0.1 eV of the edge.", "Coordinates of k are in the reciprocal axes of the conventional cell.", "The remaining notes are on the crystal's structure and ground state.", "In our tests on compounds of Rh, Ir, Pd, Pt or Au with oxygen or a halogen, the gap in r²SCAN+rVV10 was typically 30 to 50% narrower than HSE06's, which may itself be too wide."], "structure": {"cell": {"a": 4.213, "b": 10.264, "c": 9.819}, "sites": [["Tl", "4d", 0, 0.2422, 0], ["Pt", "2b", 0.5, 0, 0.251], ["Br", "2b", 0.5, 0, 0.4992], ["Cl", "2b", 0.5, 0, 0.0144], ["Cl", "4e", 0.5, 0.2249, 0.2503]], "relaxed_in": "r²SCAN+rVV10", "starting_structure": "a calculated one, made by putting other elements into a structure from the Materials Project or the Crystallography Open Database and relaxing it with the learned potential PET-OMat"}, "values": {"electron_mass_mₑ": 0.71, "electron_masses_by_direction_mₑ": {"along c": 0.49, "along b": 0.57, "along a": 2.5}, "electron_density_of_states_mass_mₑ": 0.84, "effective_density_of_conduction_states_at_300_K_per_cm3": 1.9e+19, "conduction_bottom_at": "zone-boundary point k = (0, 1, 0)", "distance_to_the_next_conduction_band_eV": 2.13, "hole_mass_mₑ": 0.62, "hole_masses_by_direction_mₑ": {"along a": 0.45, "along b": 0.69, "along c": 0.85}, "hole_density_of_states_mass_mₑ": 0.6, "effective_density_of_valence_states_at_300_K_per_cm3": 1.2e+19, "valence_top_at": "Γ", "distance_to_the_next_valence_band_eV": 0.42}, "ground_state": {"method": "r²SCAN+rVV10", "program": "dft", "energy_above_hull_meV_per_atom": 44, "magnetic_order": "none"}, "run_times": {"this_property": ["r²SCAN+rVV10 single point with band energies, 2 runs (7 atoms, 48 k-points): 18 s (bands at 38 k-points) and 20 s (bands at 52 k-points) on 4 vCPUs (Intel Xeon).", "r²SCAN+rVV10 single point with band energies, 4 runs (7 atoms, 48 k-points): from 9 s (bands at 169 k-points) to 13 s (bands at 320 k-points) on 16 vCPUs (Intel Xeon), summing to 43 s.", "BoltzTraP2, band interpolation and Boltzmann transport (7 atoms, 3 bands, 455 irreducible k-points): 13 s on 4 vCPUs (Intel Xeon).", "Together these used 15 vCPU-minutes."]}}